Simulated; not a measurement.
{"formula": "Sr2ScHfO6", "space_group": "C2/m", "property": "magnetocrystalline anisotropy and orbital moments", "method": {"name": "r²SCAN with spin–orbit coupling, by second variation with a local stand-in for r²SCAN's exchange–correlation kernel in the spins' response", "program": "dft", "known_error": "On 20 ferromagnetic metals in our tests, given their measured structures and orders, it had the measured easy direction for 15 and the anisotropy constant within a factor of two for 10, but another order can reverse its sign."}, "notes": ["These values belong to the calculated collinear order, which may well not be the real one, and another order would have others.", "The finest k-mesh has 2,688 points, with 85 empty bands and a smearing of 0.1 eV.", "An element's sites are numbered as they come in the structure.", "The remaining notes are on the crystal's structure and ground state.", "r²SCAN can give a metal moments that are too large, or that the real one lacks, and can choose the wrong order."], "caution": "The crystal's structure or ground state is in some doubt; see the notes after the results.", "structure": {"cell": {"a": 10.007, "b": 5.782, "c": 5.815, "beta": 125.44}, "sites": [["Sr", "4i", 0.2502, 0, 0.7581], ["Sc", "2a", 0, 0, 0], ["Hf", "2d", 0, 0.5, 0.5], ["O", "4i", 0.2514, 0, 0.3249], ["O", "8j", 0.0397, 0.2509, 0.7882]], "relaxed_in": "r²SCAN", "starting_structure": "a calculated one from the Alexandria database"}, "values": {"anisotropy_constant_MJ_per_m3": null}, "ground_state": {"method": "r²SCAN", "program": "dft", "energy_above_hull_meV_per_atom": 84, "magnetic_order": "ferromagnetic"}, "notes_on_the_results": {"notes": ["None of the figures below is given as a value, since it is an oxide or a halide that comes out as a metal, which is often false and then spoils the anisotropy.", "Spin–orbit coupling is added to the collinear state by second variation. In r²SCAN the spin moments within atomic spheres are O1 0.18, O2 0.17 μB. The net spin moment gives μ₀M = 0.08 T.", "The easiest direction comes out as b. Spins along [1 0 −0.92] cost 0.0083 meV per magnetic atom more, and along [0.49 0 1], the hardest, 0.0098. The barrier between the first two is K = 0.058 MJ/m³, to within about 0.026 from the k-points and their smearing.", "Orbital moments within atomic spheres, in second variation, with the spins along b and then along [1 0 −0.92], and positive where parallel to the atom's spin: O1 0.004 and 0.004; O2 0.004 and 0.004 μB.", "The remaining notes are on the crystal's structure and ground state.", "The crystal's carriers and moments are those of holes in its anions' p bands. A functional without exact exchange spreads such holes too far, and so can a hybrid on the same symmetric structure. A real crystal would probably trap them, on single anions or in bonds between two, and not be a magnetic metal."]}, "run_times": {"this_property": ["r²SCAN single point with force-theorem magnetic anisotropy, 2 runs (10 atoms, 336 k-points, spin-polarised): 40 s and 2.2 min (2,688-point k-mesh for the non-self-consistent bands) on 16 vCPUs (AMD EPYC).", "pymatgen, Ewald sums of magnetic dipoles: 1 s on 4 vCPUs (AMD EPYC).", "Together these used 47 vCPU-minutes."]}}